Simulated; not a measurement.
{"formula": "ThRu3Si2", "space_group": "P6/mmm", "property": "Mössbauer parameters", "of": {"nucleus": "99Ru"}, "method": {"name": "r²SCAN", "program": "dft", "known_error": "In our tests its isomer shifts missed 11 measured ones by 0.06 mm/s on average, of a range of 1.9."}, "notes": ["The parameters are for atoms at rest. Velocities are for the γ ray of 89.4 keV. The coupling is eQVzz, for the excited level's tabulated quadrupole moment Q of +231 mb (Stone, IAEA, INDC(NDS)-0833, 2021).", "The isomer shift is against Ru metal, from the density at the nucleus by a straight line that is fitted to the measured shifts of 11 sites. Four of those are complex ions, which we calculated in salts of our own choice. We haven't compared this nucleus's calculated couplings with measured ones.", "Spin–orbit coupling is left out, which can move the gradients at and beside Th. In our tests it moved some heavy elements' by next to nothing, and Bi's in Bi₂Se₃ by over half."], "structure": {"cell": {"a": 5.635, "c": 3.57}, "sites": [["Th", "1a", 0, 0, 0], ["Ru", "3g", 0.5, 0, 0.5], ["Si", "2c", "1/3", "2/3", 0]], "relaxed_in": "r²SCAN", "starting_structure": "a calculated one from the Materials Project"}, "values": {"sites": {"Ru": {"isomer_shift_mm_per_s": -0.29, "quadrupole_coupling_mm_per_s": 0.62, "Vzz_1e21_V_per_m2": 7.95, "asymmetry": 0.14, "Vzz_axis": "along c"}}}, "ground_state": {"method": "r²SCAN", "program": "dft", "energy_above_hull_meV_per_atom": 56, "magnetic_order": "none"}, "notes_on_the_results": {"notes": ["By Löwdin's projections, Ru's d orbitals hold 7.50 electrons, and dxy + dx²−y² − (dxz + dyz)/2 − dz² is −0.04, with z along the axis of Vzz. These counts move charge from anions to cations, so they compare only between sites with like neighbours, and to about 0.03 electron. A positive imbalance makes Vzz more positive, but uneven p orbitals, which aren't counted, often outweigh it."]}, "run_times": {"this_property": ["r²SCAN single point with electric field gradients (6 atoms, 5,175 k-points): 14 s on 16 vCPUs (Intel Xeon).", "r²SCAN single point with electric field gradients (6 atoms, 2,592 k-points): 20 s on 4 vCPUs (AMD EPYC).", "r²SCAN single point (6 atoms, 1,134 k-points): 12 s on 4 vCPUs (AMD EPYC).", "Together these used 5.9 vCPU-minutes."]}}